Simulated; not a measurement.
{"formula": "Hg2CdSe3", "space_group": "Cc", "property": "Seebeck coefficient against doping and temperature", "of": {"carriers": "holes"}, "method": {"name": "Boltzmann equation at a constant relaxation time, on r²SCAN's bands with spin–orbit coupling and without rVV10", "program": "The DFT code and BoltzTraP2 26.3.1", "known_error": "In our tests on six undoped semimetals at 300 K, it had the wrong sign in four, and missed the measured coefficients by 9 to 177 μV/K. In later tests with the DFT code on ScAs and WSi₂, whose bands overlap by over 1 eV, it had the right signs, and missed their small coefficients by up to 7 μV/K. In our tests on 18 doped crystals with gaps under 1 eV in r²SCAN, it missed 76 measured coefficients by 24 μV/K in the median, and nine in ten by under 100."}, "notes": ["BoltzTraP2 interpolated the bands from 344 k-points that symmetry leaves distinct, and misses further points near the edges by about 1 meV.", "The undoped values hang on the gap, and the coefficient above all on the assumption that electrons and holes have the same relaxation time.", "Each mass is that of one parabolic band with as many holes and the same conductivity or Seebeck coefficient. Those are of the holes alone, and count the undoped crystal's own among them.", "The values without an axis are for grains of all orientations side by side. In so low a symmetry the axes are the conductivity's principal ones, which are found anew at each doping and temperature.", "While one sign of carrier conducts, the coefficient depends on how the relaxation time changes with energy, and not on its length. The second set of values has scattering in proportion to the density of states, which in doped crystals missed measurements by more, nearly always falling short, and sometimes had the wrong sign.", "Doping only moves the Fermi level in the static crystal's bands, which is crude at 10²¹ per cm³. Phonon drag and polarons are left out, and whether the crystal can be so doped or so heated isn't calculated."], "caution": "Some of these results are doubtful; see the notes after them.", "structure": {"cell": {"a": 7.507, "b": 13.003, "c": 7.514, "beta": 109.53}, "sites": [["Hg", "4a", 0.001, 0.0832, 0.0008], ["Hg", "4a", 0, 0.2505, 0.5], ["Cd", "4a", 0.5001, 0.0833, 0.4993], ["Se", "4a", 0.3737, 0.4163, 0.1246], ["Se", "4a", 0.377, 0.082, 0.1266], ["Se", "4a", 0.3762, 0.249, 0.6243]], "relaxed_in": "r²SCAN+rVV10", "starting_structure": "a calculated one from the Alexandria database"}, "values": {"net_doping_per_cm3": [1e+18, 1e+19, 1e+20, 1e+21], "seebeck_coefficient_microvolt_per_K": {"300 K": [-47, 150, 125, 51], "600 K": [-57, 31, 198, 92], "900 K": [-54, -13, 207, 123]}, "seebeck_coefficient_with_scattering_by_density_of_states_microvolt_per_K": {"300 K": [-63, -127, -56, 25], "600 K": [-45, -71, -152, 33], "900 K": [-38, -50, -118, -8]}, "seebeck_coefficient_by_axis_microvolt_per_K": {"best conducting": {"300 K": [-45, 152, 124, 51], "600 K": [-56, 33, 198, 91], "900 K": [-53, -11, 207, 128]}, "second": {"300 K": [-47, 150, 125, 51], "600 K": [-57, 31, 199, 94], "900 K": [-53, -12, 210, 121]}, "third": {"300 K": [-50, 150, 126, 50], "600 K": [-59, 28, 199, 90], "900 K": [-56, -15, 205, 120]}}, "conductivity_over_relaxation_time_1e18_per_ohm_m_s": {"300 K": [0.5, 0.53, 3.6, 33], "600 K": [1.5, 1.2, 3.6, 32], "900 K": [2.8, 2.5, 3.9, 31]}, "conductivity_over_relaxation_time_by_axis_1e18_per_ohm_m_s": {"best conducting": {"300 K": [0.51, 0.55, 3.7, 34], "600 K": [1.5, 1.3, 3.7, 33], "900 K": [2.8, 2.5, 4.0, 32]}, "second": {"300 K": [0.5, 0.53, 3.6, 33], "600 K": [1.5, 1.2, 3.6, 32], "900 K": [2.8, 2.5, 4.0, 32]}, "third": {"300 K": [0.49, 0.51, 3.5, 32], "600 K": [1.5, 1.2, 3.5, 32], "900 K": [2.7, 2.4, 3.8, 30]}}, "undoped_seebeck_coefficient_microvolt_per_K": {"300 K": -70, "600 K": -64, "900 K": -58}, "undoped_seebeck_coefficient_with_scattering_by_density_of_states_microvolt_per_K": {"300 K": -51, "600 K": -42, "900 K": -37}, "undoped_seebeck_coefficient_by_axis_microvolt_per_K": {"best conducting": {"300 K": -68, "600 K": -63, "900 K": -57}, "second": {"300 K": -70, "600 K": -64, "900 K": -57}, "third": {"300 K": -72, "600 K": -66, "900 K": -59}}, "undoped_conductivity_over_relaxation_time_1e18_per_ohm_m_s": {"300 K": 0.58, "600 K": 1.5, "900 K": 2.8}, "undoped_conductivity_over_relaxation_time_by_axis_1e18_per_ohm_m_s": {"best conducting": {"300 K": 0.59, "600 K": 1.6, "900 K": 2.9}, "second": {"300 K": 0.58, "600 K": 1.5, "900 K": 2.8}, "third": {"300 K": 0.57, "600 K": 1.5, "900 K": 2.8}}, "undoped_carriers_of_each_sign_per_cm3": {"300 K": 1.1e+18, "600 K": 4.1e+18, "900 K": 9.7e+18}, "fermi_level_below_the_valence_band_top_eV": {"300 K": [-0.07, -0.02, 0.07, 0.28], "600 K": [-0.14, -0.09, 0.04, 0.27], "900 K": [-0.21, -0.17, -0.02, 0.25]}, "conductivity_mass_in_electron_masses": {"300 K": [0.76, 0.76, 0.79, 0.86], "600 K": [0.8, 0.8, 0.82, 0.87], "900 K": [0.84, 0.84, 0.85, 0.9]}, "seebeck_mass_in_electron_masses": {"300 K": [0.98, 0.98, 1.0, 1.7], "600 K": [1.1, 1.1, 1.2, 1.6], "900 K": [1.3, 1.3, 1.4, 1.6]}, "highest_power_factor_over_relaxation_time_1e10_W_per_m_K2_s": {"300 K": 8.4, "600 K": 27, "900 K": 47}, "doping_at_that_power_factor_per_cm3": {"300 K": 9e+20, "600 K": 9e+20, "900 K": 1e+21}, "seebeck_coefficient_at_that_power_factor_microvolt_per_K": {"300 K": 53, "600 K": 95, "900 K": 125}, "with_a_coefficient_of_at_least_100_microvolt_per_K": {"highest_power_factor_over_relaxation_time_1e10_W_per_m_K2_s": {"300 K": 5.8, "600 K": 27}, "doping_at_that_power_factor_per_cm3": {"300 K": 2e+20, "600 K": 8e+20}, "seebeck_coefficient_at_that_power_factor_microvolt_per_K": {"300 K": 100, "600 K": 100}}, "gap_of_these_bands_eV": 0.0}, "ground_state": {"method": "r²SCAN+rVV10", "program": "dft", "energy_above_hull_meV_per_atom": 20, "magnetic_order": "none"}, "notes_on_the_results": {"notes": ["The undoped crystal's own electrons and holes change the coefficient by 10 μV/K or more up to 10¹⁹ per cm³ at 300 K, up to 10²⁰ at 600 K and up to 10²⁰ at 900 K, and the second set's often at heavier doping and lower temperature too. Those values, of which some even have their sign reversed, hang on the gap, and on giving electrons and holes the same relaxation time. r²SCAN can close a real gap.", "The bands have next to no gap or overlap, against a gap or overlap of under 0.05 eV without spin–orbit coupling. A narrow gap or an overlap can change much with the method, and these results with it.", "Within 0.3 eV of their top, the valence bands have maxima at Γ (one valley), at Γ (one valley, 0.18 eV lower) and at Γ (one valley, 0.27 eV lower).", "If the real crystal has a gap, even HSE06 may leave it too narrow or closed, since the structure was relaxed without one, which can move the bonds that set it.", "The highest power factor is sought among the dopings of 10¹⁷ to 10²¹ per cm³ that give the coefficient the carriers' own sign, and leave the Fermi level within 0.5 eV of the gap. At 300 and 600 K its coefficient is under 100 μV/K in size, so the carriers' own conduction of heat would leave a poor thermoelectric.", "The remaining notes are on the crystal's structure and ground state.", "The ground state's bands, in r²SCAN+rVV10, touch or overlap only slightly, and that functional can close a real gap."]}, "run_times": {"this_property": ["r²SCAN single point (12 atoms, 3×3×3 k-mesh): 10 s on 4 vCPUs (AMD EPYC 9R45).", "r²SCAN single point (12 atoms, 294 k-points): 44 s on 16 vCPUs (AMD EPYC).", "r²SCAN single point with band energies, 2 runs (12 atoms, 135 k-points): 25 s (bands at 5 k-points) and 50 s (bands at 211 k-points) on 16 vCPUs (AMD EPYC).", "r²SCAN+SOC single point with band energies, 4 runs (12 atoms, 180 k-points): from 80 s (bands at 19 k-points) to 3.0 min (bands at 167 k-points) on 16 vCPUs (AMD EPYC), summing to 8.7 min.", "BoltzTraP2, band interpolation and Boltzmann transport (12 atoms, 12 bands, 344 irreducible k-points): 17 s on 4 vCPUs (Intel Xeon).", "BoltzTraP2, band interpolation and search for valleys (12 atoms, 12 bands, 344 irreducible k-points): 14 s on 4 vCPUs (Intel Xeon).", "Together these used 2.9 vCPU-hours."]}}